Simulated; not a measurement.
{"formula": "Ra3Ni2H12", "space_group": "P-3m1", "property": "relaxed structure and formation energy", "method": {"name": "r²SCAN", "program": "dft", "known_error": "On magnetic metals in our tests, it missed measured formation enthalpies by 0.08 eV per atom and volumes by 2% on average."}, "notes": ["DFT took every step of the relaxation. No distortion of lower symmetry was looked for, except any that an order of spins or orbitals brings, so the crystal may be unstable against one.", "The values with spin–orbit coupling rest on a further run, with no atom moved and the spins started along c. All the others leave it out.", "The hull is built from a list of measured and predicted phases of these elements, in the same method. Most of those were relaxed by a learned potential and then loosely by DFT, which in a few left the potential's cell as it was.", "In our tests the cohesive energies of 22 transition metals missed by 0.4 eV per atom on average, and a compound carries its elements' errors in proportion.", "The formation energy leaves out zero-point energy, which matters with so much hydrogen.", "A label such as Ra1 counts that element's sites, in the structure's order.", "The formation energy is relative to bcc Ra, ferromagnetic fcc Ni and H₂ molecules.", "Our list of phases has no other structure of this formula, so none was compared.", "Nearly all the compounds of Ra from which the hull is built are copies of like elements' compounds, so a missing competing phase is likelier than usual.", "Radium has no stable isotope, so this crystal is radioactive."], "caution": "Some of these results are doubtful; see the notes after them.", "structure": {"cell": {"a": 5.498, "c": 8.779}, "sites": [["Ra", "1a", 0, 0, 0], ["Ra", "2d", "1/3", "2/3", 0.3593], ["Ni", "2d", "1/3", "2/3", 0.7682], ["H", "6i", 0.1966, 0.8034, 0.6679], ["H", "6i", 0.4641, 0.5359, 0.8725]], "relaxed_in": "r²SCAN", "before_relaxation": {"source": "a guess, made by putting other elements into another crystal's structure, with its cell estimated from like compounds, by learned potentials and a fit to DFT's volumes", "space_group": "P-3m1", "cell": {"a": 5.747, "c": 8.116}, "sites": [["Ra", "1a", 0, 0, 0], ["Ra", "2d", "1/3", "2/3", 0.3579], ["Ni", "2d", "1/3", "2/3", 0.7659], ["H", "6i", 0.1942, 0.8058, 0.6641], ["H", "6i", 0.4645, 0.5355, 0.875]]}}, "values": {"formation_energy_eV_per_atom": -0.349, "energy_above_hull_meV_per_atom": 35, "cohesive_energy_eV_per_atom": 2.8, "band_gap_eV": 0.0, "states_at_fermi_level_per_eV_per_atom": 0.07, "unenhanced_sommerfeld_coefficient_mJ_per_K2_per_mol_of_atoms": 0.17, "density_g_per_cm3": 5.84, "volume_Å3_per_atom": 13.52, "magnetic_order": "antiferromagnetic", "kind_of_order_is_decided_in_this_method": true, "net_moment_μB_per_formula_unit": 0.0, "formation_energy_with_spin_orbit_eV_per_atom": -0.349, "band_gap_with_spin_orbit_eV": 0.0, "states_at_fermi_level_with_spin_orbit_per_eV_per_atom": 0.08, "dimensions_of_bonding": 3, "is_polar": false, "nearest_neighbours_Å": {"Ni–H": 1.55, "Ra–H": 2.77}, "neighbours": {"Ra1": "18 H (12 at 2.99 and 6 at 3.47 Å)", "Ra2": "12 H (6 at 2.77, 3 at 2.80 and 3 at 3.01 Å) [distorted RaH₁₂ cuboctahedron]", "Ni": "6 H (3 at 1.55 and 3 at 1.57 Å) [NiH₆ octahedron]", "H1": "1 Ni at 1.57 Å and 4 Ra (2 at 2.77, 1 at 3.01 and 1 at 3.47 Å)", "H2": "1 Ni at 1.55 Å and 3 Ra (1 at 2.80 and 2 at 2.99 Å)"}, "shortest_distances_of_other_pairs_Å": {"Ra–Ni": 3.37}, "lowest_mixture_of_other_formulas": [{"formula": "Ra2NiH6", "space_group": "Cmce", "share_of_atoms": 0.529, "formation_energy_eV_per_atom": -0.444, "structure_is_by_analogy": true}, {"formula": "RaNiH6", "space_group": "R-3m", "share_of_atoms": 0.471, "formation_energy_eV_per_atom": -0.316, "structure_is_by_analogy": true}], "energy_above_that_mixture_meV_per_atom": 35}, "notes_on_the_results": {"notes": ["The states at the Fermi level are averaged over about 0.1 eV. Its bands overlap so little that this average may be what gives it most of them, so they and the Sommerfeld coefficient are only rough.", "Through its 18 H, Ra1 shares faces with 6 Ra and 6 Ni, edges with 6 Ra, and corners with 6 Ra. Through its 12 H, Ra2 shares faces with 6 Ra and 4 Ni, and corners with 9 Ra. Through its 6 H, Ni shares faces with 7 Ra.", "The relaxed crystal is itself among the listed phases, one built by analogy with a form of Ba₃Ni₂H₁₂.", "Only some starts reach its moments, and DFT often gives such a metal moments that the real one lacks, so this one's may not be real.", "It has no gap, as the valence and conduction bands overlap, by at least 0.03 eV.", "With spin–orbit coupling it has no gap, as the valence and conduction bands touch. Without it there is none, as they overlap by at least 0.03 eV.", "Its bands, in r²SCAN, touch or overlap only slightly, and that functional can close a real gap."]}, "run_times": {"relaxation_and_ground_state": ["r²SCAN single point, 6 runs (17 atoms): from 23 s (196 k-points, light settings) to 3.6 min (144 k-points, spin-polarised, light settings) on 4 vCPUs (Intel Xeon), summing to 6.9 min.", "r²SCAN single point, 14 runs: from 13 s (17 atoms, 196 k-points, spin-polarised, light settings) to 3.1 min (34 atoms, 96 k-points, spin-polarised, light settings) on 16 vCPUs (Intel Xeon), summing to 16 min.", "r²SCAN relaxation, 5 runs: from 14 s (17 atoms, 240 k-points, 2 steps) to 5.1 min (17 atoms, 240 k-points, spin-polarised, 13 steps) on 16 vCPUs (Intel Xeon), summing to 13 min.", "r²SCAN single point with band energies, 3 runs (34 atoms, 225 k-points, spin-polarised): from 98 s (bands at 70 k-points) to 2.7 min (bands at 36 k-points) on 16 vCPUs (Intel Xeon), summing to 6.4 min.", "r²SCAN single point with density of states (34 atoms, 54 k-points, 432-point k-mesh for the density of states, spin-polarised): 48 s on 16 vCPUs (Intel Xeon).", "r²SCAN+SOC single point with density of states (34 atoms, 54 k-points, 432-point k-mesh for the density of states): 8.6 min on 16 vCPUs (Intel Xeon).", "r²SCAN+SOC single point with band energies (34 atoms, 54 k-points, bands at 11 k-points): 4.6 min on 16 vCPUs (Intel Xeon).", "Together these used 13 vCPU-hours."]}}